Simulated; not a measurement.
{"formula": "Mn(SO4)2", "space_group": "C2/m", "property": "electric field gradients and quadrupole couplings", "method": {"name": "r²SCAN+U+rVV10 (U = 1.7 eV on Mn)", "program": "dft", "known_error": "In our tests on 74 crystals, none a known magnet or with a U, 83 quadrupole couplings lay typically 10% from the measured ones, but small ones can be far off, and in four salts with nearly degenerate d orbitals Fe's Mössbauer splittings were mostly 1.6 to 3 times too large."}, "notes": ["The gradients are for atoms at rest. Vzz is the tensor's principal value of largest size. A coupling is the size of eQVzz/h, for the isotope's tabulated quadrupole moment Q (Stone, IAEA, INDC(NDS)-0833, 2021). A site's number counts its element's sites in the structure's order.", "The gradients are those of the magnetic state, whose order, uneven filling of the orbitals or slight distortion can give a site a gradient or an asymmetry that the structure's symmetry forbids. Where it makes a site's atoms differ, the largest is given. An NQR line leaves out the hyperfine field of that order, which would split it.", "The remaining notes are on the crystal's structure and ground state.", "In our tests on oxides, the gap in r²SCAN with a U missed measured ones by 0.5 eV on average, and was about as often too wide as too narrow.", "r²SCAN+U+rVV10 can choose the wrong magnetic order, or give one to a crystal that really has none."], "caution": "Some of these results are doubtful; see the notes after them.", "values": {"sites": {"Mn": {"Vzz_1e21_V_per_m2": -1.91, "asymmetry": 0.24, "Vzz_axis": "at 84° to its shortest bond (to O)", "isotope": "55Mn", "quadrupole_coupling_size_MHz": 15.3, "highest_NQR_line_MHz": 4.53}, "S": {"Vzz_1e21_V_per_m2": -5.16, "asymmetry": 0.0, "isotope": "33S", "quadrupole_coupling_size_MHz": 8.66, "highest_NQR_line_MHz": 4.33}, "O1": {"Vzz_1e21_V_per_m2": 14.7, "asymmetry": 0.21, "isotope": "17O", "quadrupole_coupling_size_MHz": 9.08, "highest_NQR_line_MHz": 2.7}, "O2": {"Vzz_1e21_V_per_m2": 11.1, "asymmetry": 0.22, "isotope": "17O", "quadrupole_coupling_size_MHz": 6.86, "highest_NQR_line_MHz": 2.04}, "O3": {"Vzz_1e21_V_per_m2": -11.8, "asymmetry": 0.99, "isotope": "17O", "quadrupole_coupling_size_MHz": 7.33, "highest_NQR_line_MHz": 1.94}}}, "structure": {"cell": {"a": 9.196, "b": 6.656, "c": 4.486, "beta": 98.91}, "sites": [["Mn", "2a", 0, 0, 0], ["S", "4i", 0.1954, 0, 0.6547], ["O", "4i", 0.1641, 0, 0.3171], ["O", "4i", 0.3498, 0, 0.7463], ["O", "8j", 0.1126, 0.1724, 0.777]], "relaxed_in": "r²SCAN+U+rVV10 (U = 1.7 eV on Mn)", "starting_structure": "a calculated one from the Alexandria database"}, "ground_state": {"method": "r²SCAN+U+rVV10", "program": "dft", "energy_above_hull_meV_per_atom": 63, "magnetic_order": "antiferromagnetic"}, "notes_on_the_results": {"notes": ["By Löwdin's projections, Mn's d orbitals hold 4.93 electrons, and dxy + dx²−y² − (dxz + dyz)/2 − dz² is +0.01, with z along the axis of Vzz. These counts move charge from anions to cations, so they compare only between sites with like neighbours, and to about 0.03 electron. A positive imbalance makes Vzz more positive, but uneven p orbitals, which aren't counted, often outweigh it.", "Where the asymmetry is near 1, Vzz's sign and axis say little.", "The remaining notes are on the crystal's structure and ground state.", "The crystal's relaxation moved far from the starting structure."]}, "run_times": {"this_property": ["r²SCAN+U+rVV10 single point with electric field gradients (22 atoms, 144 k-points, spin-polarised): 33 s on 16 vCPUs (AMD EPYC).", "r²SCAN+U+rVV10 single point (22 atoms, 144 k-points, spin-polarised): 29 s on 16 vCPUs (AMD EPYC).", "Together these used 17 vCPU-minutes."]}}